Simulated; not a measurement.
{"step": "cyclo[C(CH3)(NCH3)N(CH3)SiH2]* → SiH2N(C(CH3)(NCH3))(CH3)*", "face": "NiSi(010)", "about": "Part of a network of reactions for the thermal atomic layer deposition of NiSi on itself. The slab was cut from the crystal at rev-vdW-DF2's lattice (a = 5.156, b = 3.364, c = 5.600 Å), and is 6.7 Å thick, with its lowest 40% of atoms held and Ni and Si outermost. In rev-vdW-DF2 its surface energy is 16% above that of the lowest face that was tried, (111), at chemical potentials midway between those of the film's equilibria with its two neighbouring solids. In rev-vdW-DF2's tests of this slab with Cl, CO and an adatom, a finer k-mesh than the energies' moved an energy of adsorption by up to 0.01 eV (0.9%), a wider cell (where the site was the same) by 0.05 eV (3.9%), and more held layers by 0.03 eV (2.3%), where the percentages are of those energies' mean size. Large adsorbates in the wide cell also shift the top atoms sideways, by up to 0.5 Å, which those tests don't cover. ", "method": "Plane-wave PAW DFT in our DFT code. rev-vdW-DF2 made the structures and vibrations, from starts that learned potentials proposed, and r²SCAN+rVV10, optB88-vdW and RPBE are single points on those structures. optB88-vdW is close kin to rev-vdW-DF2, so their agreement shows little, and RPBE has no dispersion, so it binds large fragments too weakly. A star marks what is adsorbed. Each fragment is alone in its cell on a clean face, where a film that grows is crowded and rough. Energies are electronic, with no zero-point energy unless they say so. The slab is Ni40Si40, with its lowest 32 atoms held, in a cell of 1.16 nm² by 25 Å, with a dipole correction. Its k-mesh is 2×2 shifted for structures and 3×3 shifted for energies, which are extrapolated from a Gaussian smearing of 0.2 eV. Each energy had a search for lower electronic states. rev-vdW-DF2's also tested for a magnet, and the other methods have spin only where it found one. Wavenumbers are with the slab held still, so by the reduced mass the stretch of a bond to one of its atoms is too low, by up to about half where that atom is much the lighter. Reactants and products are each at their lowest found, and apart, from runs that aren't among those timed here. Atoms count as bonded within 1.22 times the sum of their covalent radii plus 0.1 Å, and hollows of different stacking aren't told apart.", "search": "The learned potential PET-MAD began 18 scans and 40 guesses with the bonds half made, and refined the lowest, which it also tried at 24 other places. Another learned potential climbed from 32 copies of the lowest tops. A second search began from a low pose of cyclo[C(CH3)(NCH3)N(CH3)SiH2]* that DFT had relaxed. DFT tried 2 of the lowest paths, and a lower one may exist. Moves between sites and conformers are taken to be faster than the step. One calculator jumped between all these structures, which is the likely cause of any warning on its trajectory's energy.", "known_errors": ["Against 15 barriers of small molecules on Ru, Rh, Ir and NiAl, derived from measurements (three are those of functionals that match molecular beams, one of them RPBE), the mean absolute error was 0.41 eV (46% of the mean size) in rev-vdW-DF2, 0.50 (55%) in r²SCAN+rVV10, 0.35 (39%) in optB88-vdW and 0.16 (18%) in RPBE. On average rev-vdW-DF2 put the 7 from the gas 0.56 eV (77%) too low, the 5 splittings on the surface 0.29 eV (31%) too low and the 3 recombinations 0.28 eV (22%) too high. In rev-vdW-DF2, 29 differences between them of over 0.2 eV (0.87 on average) were 58% off, and 86% had the right sign. So rev-vdW-DF2 missed our pass mark (0.2 eV and 25%, with differences under 50% off and 85% right in sign). RPBE met it. Trends between faces are barely tested. No measured case had a halogen, a precursor or a large ligand, or was on Mo or a silicide.", "A random 162 steps were searched again on PET-MAD alone, about three times as hard and from another seed. In rev-vdW-DF2 its top was over 0.1 eV lower (about 14% of a typical barrier) in 24, and that much higher in 11. Only 10 of the lower ones were converged saddles that lead to the products, and those were at most 0.5 eV lower.", "As a test of the program alone, VASP made r²SCAN+rVV10 single points on the same structures for 1099 steps of smaller fragments without spin. Its barriers differed from our DFT code's by a mean 0.004 eV (0.6% of their mean size), and by at most 0.03."], "outcome": "The top is a saddle that was converged on DFT's forces, with a negative curvature along its mode. DFT relaxations from its two sides gave the structures before and after it. Those could stop at 0.05 eV/Å, so either may be a shelf and no true minimum.", "top_above_the_reactants_eV": {"rev-vdW-DF2": 0.45, "r²SCAN+rVV10": 0.37, "optB88-vdW": 0.44, "RPBE": 0.31, "range": "0.14 eV, 36% of their mean size (0.08 eV without RPBE)"}, "reaction_energy_eV": {"rev-vdW-DF2": -0.9, "r²SCAN+rVV10": -1.07, "optB88-vdW": -0.96, "RPBE": -0.82, "range": "0.25 eV, 27% of their mean size (0.17 eV without RPBE)", "signs": "agree"}, "rates": {"about": "By transition-state theory, at kT/h over the highest in free energy of the top and the two sides, with no tunnelling, diffusion or count of equivalent paths. Where two fragments meet, a constant is per site, and is to be multiplied by both coverages. The adsorbate's atoms vibrate harmonically on a rigid slab, with imaginary modes and those under 50 cm⁻¹ raised to that, which understates the entropy of what is loosely bound.", "°C": [200, 300, 400], "forward": {"rev-vdW-DF2_zero_point_change_to_the_top_eV": -0.02, "rev-vdW-DF2_prefactor_over_the_top_at_300_°C_per_s": "1.4e+13", "log10_rate_constant_per_s": {"rev-vdW-DF2": [8.5, 9.4, 10.0], "r²SCAN+rVV10": [9.4, 10.1, 10.6], "optB88-vdW": [8.6, 9.5, 10.0], "RPBE": [10.0, 10.6, 11.0], "range": [1.5, 1.2, 1.0], "range_without_RPBE": [0.9, 0.7, 0.6]}}, "backward": {"rev-vdW-DF2_zero_point_change_to_the_top_eV": -0.06, "rev-vdW-DF2_prefactor_over_the_top_at_300_°C_per_s": "3.1e+13", "log10_rate_constant_per_s": {"rev-vdW-DF2": [-0.4, 2.1, 3.8], "r²SCAN+rVV10": [-1.3, 1.4, 3.2], "optB88-vdW": [-0.9, 1.7, 3.5], "RPBE": [2.0, 4.1, 5.5], "range": [3.3, 2.7, 2.3], "range_without_RPBE": [0.9, 0.7, 0.6]}}}, "in_rev-vdW-DF2": {"apart": {"cyclo[C(CH3)(NCH3)N(CH3)SiH2]*": "N to 2 Si; C to 1 Ni; Si to 2 Ni; H to 1 Ni", "SiH2N(C(CH3)(NCH3))(CH3)*": "N to 1 Si; C to 1 Si; N to 1 Ni; Si to 1 Ni and 1 Si; H to 1 Ni"}, "along_the_path": {"before": {"eV_against_the_top_on_the_structures_mesh": -0.09, "parting_C6–Si11_Å": 1.94, "bonded": "N to 1 Si (×2); Si to 1 Ni and 1 Si; H to 1 Ni"}, "top": {"eV_against_the_top_on_the_structures_mesh": 0.0, "parting_C6–Si11_Å": 2.14, "bonded": "N to 1 Si (×2); Si to 1 Ni and 1 Si; H to 1 Ni"}, "after": {"eV_against_the_top_on_the_structures_mesh": -0.64, "parting_C6–Si11_Å": 2.78, "bonded": "N to 1 Si (×2); Si to 1 Ni and 1 Si; H to 1 Ni"}}, "at_the_top": {"bonds_to_the_slab_Å": {"N5–Si(s)": [1.82], "Si11–Ni(s)": [2.28], "Si11–Si(s)": [2.38], "H13–Ni(s)": [1.56], "N14–Si(s)": [1.92]}, "own_bonds_Å": {"C1–N5": 1.48, "N5–C6": 1.4, "C6–C7": 1.52, "C6–Si11": 2.14, "Si11–H12": 1.49, "Si11–H13": 1.75, "C6–N14": 1.5, "Si11–N14": 1.91, "N14–C15": 1.5}, "bader_charge_e": -0.88, "bader_charges_e": {"C1": 0.3, "N5": -1.34, "C6": 0.39, "C7": 0.04, "Si11": 1.71, "N14": -1.48, "C15": 0.27}, "work_function_eV": {"clean": 5.01, "with_it": 3.71}, "d_band_centre_of_the_bonded_atoms_when_clean_eV": -1.77, "largest_move_of_a_slab_atom_Å": 0.2, "wavenumbers_cm-1": "327i 70 95 124 129 169 204 226 248 252 263 278 301 352 376 418 448 462 531 561 615 723 760 873 894 972 993 1027 1070 1075 1092 1125 1164 1245 1357 1388 1398 1405 1417 1424 1432 1445 1468 1619 2115 2899 2908 2928 2950 2997 3001 3028 3038 3071", "structure_Å": "C1 0.00 0.00 2.66; H2 -0.96 -0.31 3.11; H3 -0.20 0.89 2.04; H4 0.71 0.30 3.45; N5 0.57 -1.05 1.80; C6 0.86 -2.26 2.43; C7 0.95 -2.20 3.94; H8 1.07 -3.19 4.39; H9 0.03 -1.78 4.36; H10 1.79 -1.57 4.28; Si11 0.15 -4.19 1.84; H12 0.12 -4.84 3.18; H13 -1.53 -3.79 1.62; N14 1.80 -3.24 1.79; C15 2.93 -3.71 2.64; H16 3.59 -2.87 2.90; H17 3.51 -4.45 2.06; H18 2.56 -4.21 3.55; Si(s) 0.19 -0.66 0.06; Si(s) 0.25 -5.79 0.07; Ni(s) -1.29 -3.98 0.09; Si(s) 2.39 -3.05 -0.03"}}, "run_times": ["a search for a fragment's poses with the learned potential PET-MAD (98 atoms): 1,138 s on 16 vCPUs (Intel Xeon).", "a search for a step's saddles with the learned potential PET-MAD, 2 runs (98 atoms): 1,648 to 4,671 s each on 16 vCPUs (Intel Xeon).", "rev-vdW-DF2 search for a saddle and its ends in our DFT code, with the learned potential PET-MAD choosing the steps, 3 runs (98 atoms): 306 to 3,805 s each on 16 vCPUs (AMD EPYC, Intel Xeon).", "rev-vdW-DF2 relaxation of a slab in our DFT code (80 atoms): 40 s on 16 vCPUs (Intel Xeon).", "rev-vdW-DF2 single point on a slab in our DFT code, with a search for lower electronic states, 3 runs (80 to 98 atoms): 38 to 553 s each on 16 vCPUs (Intel Xeon).", "r²SCAN+rVV10 single point on a slab in our DFT code, with a search for lower electronic states, 2 runs (80 to 98 atoms): 477 to 569 s each on 16 vCPUs (Intel Xeon).", "optB88-vdW single point on a slab in our DFT code, with a search for lower electronic states, 2 runs (80 to 98 atoms): 35 to 125 s each on 16 vCPUs (AMD EPYC, Intel Xeon).", "RPBE single point on a slab in our DFT code, with a search for lower electronic states, 2 runs (80 to 98 atoms): 28 to 49 s each on 16 vCPUs (AMD EPYC).", "searches for saddles and their ends with a learned potential, and not DFT (98 atoms): 39 s on one shared H100.", "rev-vdW-DF2 force constants of an adsorbate by finite differences in our DFT code, 3 runs (98 atoms): 782 to 1,793 s each on 16 vCPUs (AMD EPYC, Intel Xeon)."]}